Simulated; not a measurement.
{"title": "Electromigration barriers: the Al adatom on Al3Hf(112)", "crystal": {"formula": "Al3Hf", "structure": "D022", "space group": "I4/mmm (139)", "r²SCAN conventional cell's edges in Å, and its angles": [3.922, 3.922, 8.856, 90.0, 90.0, 90.0]}, "face": "A bare cut whose top atoms have shifted to the lowest form that was found within its own cell, 0.02 J/m² under the relaxed ideal cut in r²SCAN. The learned potentials PET-MAD and PET-OMat proposed such forms, and DFT relaxed their lowest few. Such a form can have a whole layer shifted, or two atoms exchanged. There was no search for a wider reconstruction or for segregation. It has Al outermost. The face was chosen before that search, among relaxed ideal cuts. Of the 5 densest lattice planes that were compared, this had the lowest r²SCAN surface energy, as the mean of a cut's two sides.", "method": "Plane-wave PAW DFT, in a periodic slab of 80 atoms, 9.4 Å thick, with its lowest layers held, about 15 Å of vacuum and a dipole correction, at the perfect crystal's lattice at 0 K, with no spin–orbit coupling or zero-point energy. The learned potential PET-MAD proposed the starting structures, and gives none of the values. Structures and vibrations are r²SCAN's, without spin, with 0.25 eV of Gaussian smearing and k-points about 0.19 Å⁻¹ apart. Energies are single points on an interpolated mesh that is twice as fine, extrapolated from 0.15 eV of smearing to none, each with a search for lower electronic and magnetic states at 0.28 Å⁻¹. PBEsol and RPBE take those structures, scaled to their own volumes of the crystal. The smooth cutoff's middle is 360 eV in r²SCAN and 360 eV in the others. The vibrations of the saddle of hop 1, the saddle of hop 3 and the saddle of hop 6 were run separately, in 12 minutes on an H100, and aren't among its listed runs.", "lab_check": "This method missed its lab check. The main method differed from 11 measured barriers of a metal's own adatom, on faces of Al, Cu, Ir, Rh and W, by 22% on average (9 too high), and gave no value for 1 more. Our limit for passing is 20%. Vacancies, formation energies and compounds' faces are unchecked.", "our_tests": "In r²SCAN, on pure metals, larger slabs moved 47 defects' easiest barriers on average by 5% of their mean size (0.29 eV at most, and 8 by over 10%), their formation energies by 10% (0.22 eV, and 22), and 39 activation energies by 4% (0.28 eV, and 7). Denser k-points moved barriers and activation energies by under 1% on average, and δD's prefactor by up to twofold. Compounds' faces weren't tested so. A search can miss a lower form or route. ", "about": "As this defect travels it carries 1 Al atom with it. A migration barrier is the highest saddle of the lowest route found on which the defect advances without end, over the lowest form that has the same atoms, which needn't lie on that route. How much it carries depends on its number too, so the activation energy adds its formation energy, with atoms taken from or given to the bulk. That is an effective energy at 300 °C, with the chemical potentials that the bulk's single defects set at the exact composition. δD is its number per area in equilibrium, with its vibrations' entropy, times its diffusion coefficient and an atom's volume, on a terrace with no steps or thermal expansion. Neither δD nor the activation energy is given where it forms for under 0.15 eV in this slab, since a face with so cheap a defect wouldn't stay in this form. Rates are from classical harmonic transition-state theory, with the forms in equilibrium with each other, and are poor for barriers under about 0.15 eV. All methods use r²SCAN's vibrations of all the free atoms, in which any mode under 0.6 THz counts as that, but for a saddle's unstable one. Diffusion is that of a walk on the listed hops. A hop with no prefactor of its own takes that of r²SCAN's limiting one, and a form with no vibrations of its own takes the entropy of r²SCAN's lowest. The walk's count of parallel paths can be threefold off. The temperatures stand for a working chip, an accelerated test and the hottest step in making its wiring, at zero pressure. The current's force isn't calculated here. Lengths are in Å, volumes in Å³, charges in e and moments in μB. Bader charges are rough, and are left out where the program found their basins unstable.", "search": {"about": "The potential tried the extra atom's hops, alone and in exchange with a neighbour. The defect could have at most two further misplaced atoms or empty sites, within about 5 Å, and no deeper than 1.6 Å. It sought no saddle over 7 eV. r²SCAN screened the likely hops by single points, and refined the lowest routes by climbing-image elastic bands.", "on the potential": {"forms": 6, "elastic bands": 70}, "in r²SCAN": {"single points": 16, "relaxations": 6, "elastic bands": 8}}, "supercell": [[10.4496, 5.5465, 0.0], [0.0, 11.093, 0.0], [0.0, 0.0, 24.0]], "top layers of the clean face, in r²SCAN": {"Al": {}, "Hf": {}}, "forms, with energies over each method's lowest": [{"form": 1, "energy, eV": {"r²SCAN": 0.0, "PBEsol": 0.0, "RPBE": 0.0}, "in r²SCAN": {"parts": [{"part": "Al adatom", "height over the top": 1.32, "straight beneath": "Hf, 3.6 down", "neighbours": {"Al": "1 at 2.45, 2 at 2.59"}}], "structure": {"elements, in order": "Al24Hf8Al37Hf12", "positions": [[4.5616, 2.7733, 6.5], [1.9492, 1.3866, 6.5], [1.9492, 4.1599, 6.5], [0.8088, 11.093, 8.8504], [3.4212, 4.1599, 8.8504], [3.4212, 12.4797, 8.8504], [4.5616, 8.3198, 6.5], [1.9492, 6.9331, 6.5], [1.9492, 9.7064, 6.5], [0.8088, 5.5465, 8.8504], [3.4212, 9.7064, 8.8504], [3.4212, 6.9331, 8.8504], [9.7864, 8.3198, 6.5], [7.174, 6.9331, 6.5], [7.174, 9.7064, 6.5], [6.0336, 5.5465, 8.8504], [8.646, 9.7064, 8.8504], [8.646, 6.9331, 8.8504], [9.7864, 13.8663, 6.5], [7.174, 12.4797, 6.5], [7.174, 4.1599, 6.5], [6.0336, 11.093, 8.8504], [8.646, 15.253, 8.8504], [8.646, 12.4796, 8.8504], [4.5616, 11.093, 6.5], [0.8088, 2.7733, 8.8504], [4.5616, 5.5465, 6.5], [0.8088, 8.3198, 8.8504], [9.7864, 5.5465, 6.5], [6.0336, 8.3198, 8.8504], [9.7864, 11.093, 6.5], [6.0336, 13.8663, 8.8504], [2.3314, 2.774, 11.1928], [4.8876, 12.4897, 11.1763], [4.8875, 4.1514, 11.1764], [4.1702, 11.1034, 13.4582], [1.175, 4.1033, 13.4255], [1.1749, 1.4454, 13.4255], [10.0074, 6.7985, 15.8129], [4.9923, 9.7517, 15.7623], [1.5668, 2.7747, 15.6856], [2.2979, 8.3207, 11.1964], [4.8893, 6.9406, 11.1634], [4.8893, 9.7003, 11.1632], [4.1694, 5.5382, 13.4583], [1.2147, 9.6328, 13.5061], [1.2147, 7.0088, 13.5062], [10.167, 12.4372, 15.7695], [5.0759, 4.2549, 15.8512], [2.0665, 8.3211, 15.9428], [7.5092, 8.3206, 11.1692], [10.1186, 6.9489, 11.1446], [10.1186, 9.6922, 11.1445], [9.4375, 5.5383, 13.3838], [6.3923, 9.6081, 13.4432], [6.3923, 7.033, 13.4432], [4.9921, 6.8909, 15.7623], [10.1669, 15.2979, 15.7698], [7.3597, 8.3211, 15.9337], [7.5041, 13.8673, 11.1843], [10.1297, 12.5048, 11.1586], [10.1297, 15.2295, 11.1584], [9.4376, 11.1035, 13.3838], [6.3897, 4.0554, 13.4568], [6.3896, 12.5869, 13.4568], [5.076, 12.3873, 15.8518], [10.007, 9.8432, 15.8132], [7.3974, 13.8678, 15.955], [3.468, 2.7754, 17.2382], [2.3045, 11.0876, 11.2607], [3.6721, 2.7744, 13.6779], [7.6138, 5.5385, 15.4483], [2.3044, 5.5536, 11.2606], [3.7191, 8.3209, 13.5951], [7.6135, 11.1037, 15.4477], [7.5309, 5.5439, 11.2832], [8.9324, 8.3209, 13.539], [2.4255, 5.447, 15.6428], [7.531, 11.0974, 11.2834], [8.9441, 13.8674, 13.5585], [2.4262, 11.1955, 15.6432]]}}}, {"form": 2, "energy, eV": {"r²SCAN": 0.65, "PBEsol": 0.51}, "in r²SCAN": {"parts": [{"part": "Al adatom", "height over the top": 1.84, "straight beneath": "Al, 8.9 down", "neighbours": {"Al": "2 at 2.67", "Hf": "1 at 2.79"}}]}}, {"form": 3, "energy, eV": {"r²SCAN": 0.67, "PBEsol": 0.59, "RPBE": 0.62}, "in r²SCAN": {"parts": [{"part": "Al adatom", "height over the top": 1.89, "straight beneath": "Al, 4.4 down", "neighbours": {"Al": "2 at 2.63", "Hf": "1 at 2.78"}, "moment": 0.4}]}}, {"form": 4, "energy, eV": {"r²SCAN": 0.84, "PBEsol": 0.73, "RPBE": 0.68}, "in r²SCAN": {"parts": [{"part": "Al adatom", "height over the top": 2.01, "straight beneath": "Hf, 9.1 down", "neighbours": {"Al": "1 at 2.57, 2 at 2.71"}}]}}], "hops, with energies likewise": [{"hop": 1, "from form": 3, "to form": 2, "moves": ["Al goes 1.89 Å"], "saddle, eV": {"r²SCAN": 0.78, "PBEsol": 0.66, "RPBE": 0.66}, "r²SCAN Vineyard prefactor from form 1, THz": 40.0}, {"hop": 2, "from form": 1, "to form": 3, "moves": ["Al goes 2.91 Å"], "saddle, eV": {"r²SCAN": 0.82, "PBEsol": 0.72, "RPBE": 0.74}, "r²SCAN Vineyard prefactor from form 1, THz": 14.0}, {"hop": 3, "from form": 2, "to form": 4, "moves": ["Al goes 2.78 Å"], "saddle, eV": {"r²SCAN": 0.96, "PBEsol": 0.81, "RPBE": 0.79}, "r²SCAN Vineyard prefactor from form 1, THz": 47.0}, {"hop": 4, "from form": 2, "to form": 1, "moves": ["Al goes 3.89 Å"], "saddle, eV": {"r²SCAN": 0.96, "PBEsol": 0.82, "RPBE": 0.84}, "r²SCAN Vineyard prefactor from form 1, THz": 13.0}, {"hop": 5, "from form": 4, "to form": 1, "moves": ["Al goes 2.6 Å"], "saddle, eV": {"r²SCAN": 0.99, "PBEsol": 0.85, "RPBE": 0.81}}, {"hop": 6, "from form": 1, "to form": 4, "moves": ["Al goes 2.39 Å, from Al's site to off the sites", "Al goes 1.53 Å, from off the sites to Al's site"], "saddle, eV": {"r²SCAN": 1.07, "PBEsol": 0.99, "RPBE": 0.92}, "r²SCAN Vineyard prefactor from form 1, THz": 13.0}], "directions": {"along [11-1]": {"the hops in one period of r²SCAN's route, each in some orientation and sense": [4, 2, 1], "limiting hop": {"r²SCAN": 4, "PBEsol": 4, "RPBE": 4}, "migration barrier, eV": {"r²SCAN": 0.96, "PBEsol": 0.82, "RPBE": 0.84, "spread": "0.14 eV, or 16% of their mean size"}, "activation energy, with its formation, eV": {"r²SCAN": 1.5, "PBEsol": 1.37, "RPBE": 1.29, "spread": "0.22 eV, or 16% of their mean size"}, "rates": {"r²SCAN unstable mode, i THz": 1.8, "r²SCAN Vineyard prefactor from form 1, in the fixed cell, THz": 13.0, "log10 of the passages over one such saddle each way, per second, over the number of defects in the lowest form": {"100 °C": {"r²SCAN": 0.1, "PBEsol": 2.0, "RPBE": 1.7, "spread": 1.9}, "300 °C": {"r²SCAN": 4.7, "PBEsol": 5.9, "RPBE": 5.7, "spread": 1.2}, "400 °C": {"r²SCAN": 5.9, "PBEsol": 7.0, "RPBE": 6.8, "spread": 1.1}}}, "log10 of the defect's own diffusion coefficient at 300 °C, in cm²/s": {"r²SCAN": -9.6, "PBEsol": -8.4, "RPBE": -8.6}, "log10 of δD, in cm³/s": {"100 °C": {"r²SCAN": -28.9, "PBEsol": -27.2, "RPBE": -26.0, "spread": 2.9}, "300 °C": {"r²SCAN": -21.9, "PBEsol": -20.8, "RPBE": -20.0, "spread": 1.9}, "400 °C": {"r²SCAN": -19.9, "PBEsol": -19.0, "RPBE": -18.3, "spread": 1.6}}, "limiting saddle, in r²SCAN": {"moving atoms": [{"element": "Al", "off the straight line": 0.5, "neighbours": {"Al": "1 at 2.66, 1 at 3.27, 1 at 3.51", "Hf": "1 at 2.71"}, "moment": 0.41}], "structure": {"elements, in order": "Al24Hf8Al37Hf12", "positions": [[4.5616, 2.7733, 6.5], [1.9492, 1.3866, 6.5], [1.9492, 4.1599, 6.5], [0.8088, 11.093, 8.8504], [3.4212, 4.1599, 8.8504], [3.4212, 12.4796, 8.8504], [4.5616, 8.3198, 6.5], [1.9492, 6.9331, 6.5], [1.9492, 9.7064, 6.5], [0.8088, 5.5465, 8.8504], [3.4212, 9.7064, 8.8504], [3.4212, 6.9331, 8.8504], [9.7864, 8.3198, 6.5], [7.174, 6.9331, 6.5], [7.174, 9.7064, 6.5], [6.0336, 5.5465, 8.8504], [8.646, 9.7064, 8.8504], [8.646, 6.9331, 8.8504], [9.7864, 13.8663, 6.5], [7.174, 12.4796, 6.5], [7.174, 4.1599, 6.5], [6.0336, 11.093, 8.8504], [8.646, 15.253, 8.8504], [8.646, 12.4796, 8.8504], [4.5616, 11.093, 6.5], [0.8088, 2.7733, 8.8504], [4.5616, 5.5465, 6.5], [0.8088, 8.3198, 8.8504], [9.7864, 5.5465, 6.5], [6.0336, 8.3198, 8.8504], [9.7864, 11.093, 6.5], [6.0336, 13.8663, 8.8504], [2.3071, 2.7758, 11.1892], [4.8976, 12.5007, 11.1546], [4.8973, 4.1503, 11.1579], [4.2283, 11.0992, 13.3939], [1.1903, 4.0692, 13.4714], [1.1818, 1.4885, 13.4608], [10.1852, 6.855, 15.7711], [4.9474, 9.7632, 15.7726], [2.0174, 2.7749, 15.9163], [2.3075, 8.32, 11.1764], [4.8956, 6.9457, 11.158], [4.8954, 9.6919, 11.1478], [4.1908, 5.5557, 13.4112], [1.1966, 9.6079, 13.4701], [1.2048, 7.0319, 13.4668], [10.2027, 12.4123, 15.7984], [5.0018, 4.2348, 15.7577], [2.1696, 8.3734, 15.9305], [7.5192, 8.3199, 11.1862], [10.1235, 6.9538, 11.1557], [10.1213, 9.6856, 11.1531], [9.4513, 5.5389, 13.3876], [6.4066, 9.606, 13.4543], [6.3998, 7.0238, 13.455], [4.9363, 6.8792, 15.8036], [10.2019, 15.3102, 15.7697], [7.2659, 8.3201, 15.9112], [7.5285, 13.8677, 11.1818], [10.1226, 12.4952, 11.1585], [10.1232, 15.2343, 11.1559], [9.4604, 11.0924, 13.3913], [6.4091, 4.0738, 13.4475], [6.4145, 12.5852, 13.4561], [4.989, 12.4079, 15.7683], [10.1657, 9.7778, 15.78], [7.307, 13.8668, 15.9284], [2.1846, 6.6763, 17.9726], [2.3054, 11.0965, 11.2838], [3.7144, 2.7735, 13.6174], [7.6369, 5.5473, 15.4692], [2.3018, 5.5465, 11.2713], [3.7226, 8.3345, 13.5541], [7.6459, 11.0938, 15.4671], [7.5346, 5.5486, 11.2732], [8.9311, 8.3151, 13.5893], [2.4124, 5.551, 15.5219], [7.5323, 11.0941, 11.2827], [8.9426, 13.8597, 13.5969], [2.4196, 11.108, 15.4941]]}}}, "across [11-1]": {"the hops in one period of r²SCAN's route, each in some orientation and sense": [2, 2], "limiting hop": {"r²SCAN": 2, "PBEsol": 2, "RPBE": 2}, "migration barrier, eV": {"r²SCAN": 0.82, "PBEsol": 0.72, "RPBE": 0.74, "spread": "0.10 eV, or 13% of their mean size"}, "activation energy, with its formation, eV": {"r²SCAN": 1.36, "PBEsol": 1.27, "RPBE": 1.18, "spread": "0.18 eV, or 14% of their mean size"}, "rates": {"r²SCAN unstable mode, i THz": 1.8, "r²SCAN Vineyard prefactor from form 1, in the fixed cell, THz": 14.0, "log10 of the passages over one such saddle each way, per second, over the number of defects in the lowest form": {"100 °C": {"r²SCAN": 2.1, "PBEsol": 3.4, "RPBE": 3.2, "spread": 1.3}, "300 °C": {"r²SCAN": 5.9, "PBEsol": 6.8, "RPBE": 6.7, "spread": 0.9}, "400 °C": {"r²SCAN": 7.0, "PBEsol": 7.8, "RPBE": 7.6, "spread": 0.8}}}, "log10 of the defect's own diffusion coefficient at 300 °C, in cm²/s": {"r²SCAN": -8.8, "PBEsol": -7.8, "RPBE": -7.8}, "log10 of δD, in cm³/s": {"100 °C": {"r²SCAN": -27.5, "PBEsol": -26.2, "RPBE": -24.9, "spread": 2.6}, "300 °C": {"r²SCAN": -21.0, "PBEsol": -20.1, "RPBE": -19.2, "spread": 1.8}, "400 °C": {"r²SCAN": -19.2, "PBEsol": -18.4, "RPBE": -17.6, "spread": 1.6}}, "limiting saddle, in r²SCAN": {"moving atoms": [{"element": "Al", "off the straight line": 0.49, "neighbours": {"Al": "1 at 2.66, 1 at 2.85, 1 at 3.43", "Hf": "1 at 2.73"}, "moment": 0.42}], "structure": {"elements, in order": "Al24Hf8Al37Hf12", "positions": [[4.5616, 2.7733, 6.5], [1.9492, 1.3866, 6.5], [1.9492, 4.1599, 6.5], [0.8088, 11.093, 8.8504], [3.4212, 4.1599, 8.8504], [3.4212, 12.4796, 8.8504], [4.5616, 8.3198, 6.5], [1.9492, 6.9331, 6.5], [1.9492, 9.7064, 6.5], [0.8088, 5.5465, 8.8504], [3.4212, 9.7064, 8.8504], [3.4212, 6.9331, 8.8504], [9.7864, 8.3198, 6.5], [7.174, 6.9331, 6.5], [7.174, 9.7064, 6.5], [6.0336, 5.5465, 8.8504], [8.646, 9.7064, 8.8504], [8.646, 6.9331, 8.8504], [9.7864, 13.8663, 6.5], [7.174, 12.4796, 6.5], [7.174, 4.1599, 6.5], [6.0336, 11.093, 8.8504], [8.646, 15.253, 8.8504], [8.646, 12.4796, 8.8504], [4.5616, 11.093, 6.5], [0.8088, 2.7733, 8.8504], [4.5616, 5.5465, 6.5], [0.8088, 8.3198, 8.8504], [9.7864, 5.5465, 6.5], [6.0336, 8.3198, 8.8504], [9.7864, 11.093, 6.5], [6.0336, 13.8663, 8.8504], [2.3069, 2.773, 11.1827], [4.8922, 12.4988, 11.152], [4.8996, 4.1493, 11.1602], [4.229, 11.0975, 13.3873], [1.1973, 4.0679, 13.4671], [1.1912, 1.494, 13.4586], [10.1751, 6.8651, 15.7563], [4.9663, 9.7979, 15.8036], [2.0925, 2.7772, 15.9868], [2.3117, 8.3183, 11.1876], [4.8953, 6.9458, 11.1592], [4.8942, 9.6876, 11.1551], [4.2157, 5.5413, 13.4159], [1.1837, 9.6065, 13.4608], [1.1943, 7.0254, 13.4669], [10.1812, 12.4083, 15.7685], [4.9564, 4.1852, 15.8194], [2.0258, 8.3261, 15.9285], [7.5218, 8.3208, 11.1829], [10.1194, 6.9514, 11.1525], [10.1267, 9.6846, 11.1546], [9.4494, 5.5499, 13.3916], [6.4067, 9.6076, 13.4547], [6.4065, 7.0299, 13.4563], [4.9753, 6.8498, 15.7758], [10.1599, 15.3217, 15.7711], [7.271, 8.33, 15.9198], [7.5265, 13.8731, 11.1754], [10.1281, 12.5013, 11.1532], [10.1243, 15.2368, 11.1513], [9.4603, 11.09, 13.3803], [6.4138, 4.0654, 13.4671], [6.4246, 12.5867, 13.437], [5.0645, 12.4637, 15.7256], [10.2018, 9.7613, 15.7704], [7.377, 13.8931, 15.9362], [3.4321, 1.035, 17.7945], [2.3035, 11.0908, 11.2776], [3.7118, 2.7773, 13.5846], [7.6316, 5.5537, 15.4788], [2.3065, 5.5463, 11.278], [3.7151, 8.3246, 13.6169], [7.6494, 11.0972, 15.453], [7.5342, 5.5499, 11.2775], [8.9311, 8.3242, 13.5918], [2.4112, 5.5385, 15.5194], [7.533, 11.0936, 11.2774], [8.9461, 13.8627, 13.5617], [2.4102, 11.0952, 15.4798]]}}}}, "for reference, copper's adatom on (111), calculated alike": {"migration barrier, eV": {"r²SCAN": 0.05, "PBEsol": 0.05, "RPBE": 0.05}, "activation energy, with its formation, eV": {"r²SCAN": 0.94, "PBEsol": 0.99, "RPBE": 0.75}}, "doubts": ["Some of these results are doubtful; see the notes after them."], "notes_on_the_results": {"doubts": ["The search found other magnetic states, lower by up to 0.09 eV in r²SCAN and 0.03 eV in RPBE. Their energies are used, but their structures weren't relaxed again. r²SCAN tends to overstate metals' magnetism."]}, "run_times": ["r²SCAN relaxation of the crystal, and its stresses in each functional, in the DFT code (4 atoms): 100 s on 16 vCPUs (AMD EPYC).", "r²SCAN relaxation of the clean face in the DFT code (20 atoms): 13 s on 16 vCPUs (AMD EPYC 9755).", "r²SCAN relaxation, 6 runs (80 to 81 atoms): 11 to 19 s each on one H100.", "r²SCAN single point, with a search for lower electronic states, in the DFT code, 6 runs (80 to 81 atoms): 21 to 44 s each on one H100.", "PBEsol single point, with a search for lower electronic states, in the DFT code, 6 runs (80 to 81 atoms): 136 to 220 s each on 16 vCPUs (Intel Xeon, Intel Xeon 6975P-C).", "RPBE single point, with a search for lower electronic states, in the DFT code, 6 runs (80 to 81 atoms): 133 to 401 s each on 16 vCPUs (Intel Xeon, Intel Xeon 6975P-C, Intel Xeon Platinum 8259CL, Intel Xeon Platinum 8488C).", "r²SCAN vibrations in the DFT code (80 atoms): 975 s on 16 vCPUs (AMD EPYC).", "search for forms and paths on a learned potential, 2 runs (81 atoms): 516 to 775 s each on 16 vCPUs (AMD EPYC).", "r²SCAN single points on proposed structures in the DFT code, 3 runs (81 atoms): 134 to 352 s each on 16 vCPUs (AMD EPYC, Intel Xeon).", "r²SCAN climbing-image elastic band in the DFT code, 8 runs (81 atoms): 25 to 53 s each on one H100.", "r²SCAN relaxation (81 atoms): 126 s on 16 vCPUs (Intel Xeon).", "PBEsol single point, with a search for lower electronic states, in the DFT code, 5 runs (81 atoms): 15 to 18 s each on one H100.", "RPBE single point, with a search for lower electronic states, in the DFT code, 5 runs (81 atoms): 16 to 31 s each on one H100.", "r²SCAN single point, with a search for lower electronic states, in the DFT code, 5 runs (81 atoms): 457 to 944 s each on 16 vCPUs (Intel Xeon, Intel Xeon 6975P-C).", "r²SCAN vibrations, for some of the atoms, in the DFT code, 10 runs (81 atoms): 1,770 to 9,060 s each on 16 vCPUs (AMD EPYC, AMD EPYC 9755, Intel Xeon, Intel Xeon 6975P-C, Intel Xeon Platinum 8488C)."]}